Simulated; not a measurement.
{"formula": "TaSe4Cl6", "space_group": "P-1", "property": "Bader charges", "method": {"name": "r²SCAN+rVV10, with Bader's analysis of the density", "program": "our DFT code", "known_error": "In our tests on over 100 crystals, our DFT code's and VASP's mean charges of an element differed by 0.01 e in the median, and by about 0.3 e at most, in perchlorates, where our DFT code's match a calculation with all the electrons."}, "notes": ["Sites are numbered by element in the order of the structure's list, and are given only where an element's atoms differ by 0.05 e or more.", "A Bader charge is not an oxidation state: in a salt it's usually smaller, and in an alloy it also counts how the atoms share the space.", "Our own script averages the atoms' charges, and gives any maximum of the density on a bond between two like atoms of a non-metal or metalloid to those atoms.", "The values leave out spin–orbit coupling.", "The remaining notes are on the crystal's structure and ground state.", "r²SCAN+rVV10 can choose the wrong magnetic order, or give one to a crystal that really has none."], "caution": "The crystal's structure or ground state is in some doubt; see the notes after the results.", "values": {"mean_charges_e": {"Ta": 2.61, "Se": 0.19, "Cl": -0.56}, "charges_of_unlike_sites_e": {"Se1": 0.23, "Se2": 0.15}, "mean_basin_volumes_Å3": {"Ta": 10.8, "Se": 28.6, "Cl": 29.7}}, "structure": {"cell": {"a": 7.254, "b": 7.231, "c": 8.786, "alpha": 57.45, "beta": 65.21, "gamma": 52.69}, "sites": [["Ta", "1a", 0, 0, 0], ["Se", "2i", 0.3628, 0.3998, 0.7046], ["Se", "2i", 0.3595, 0.784, 0.5056], ["Cl", "2i", 0.0168, 0.2121, 0.122], ["Cl", "2i", 0.1125, 0.6376, 0.2669], ["Cl", "2i", 0.3994, 0.8691, 0.8729]], "relaxed_in": "r²SCAN+rVV10", "starting_structure": "a calculated one from the Open Quantum Materials Database"}, "ground_state": {"method": "r²SCAN+rVV10", "program": "our DFT code", "energy_above_hull_meV_per_atom": 37, "magnetic_order": "ferromagnetic", "kind_of_order_is_decided_in_this_method": false}, "notes_on_the_results": {"notes": ["The remaining notes are on the crystal's structure and ground state.", "The crystal's relaxation moved far from the starting structure.", "The magnetic order is undecided, since a rougher run with opposed spins, which are slight within the atomic spheres, ended near or below parallel spins and wasn't followed up.", "In r²SCAN+rVV10, a gap as narrow as this crystal's is often half the real one, or less."]}, "run_times": {"this_property": ["Our DFT code, r²SCAN+rVV10 single point with Bader charges (11 atoms, 144 k-points, spin-polarised): 69 s on 16 vCPUs (Intel Xeon)."]}}